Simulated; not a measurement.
{"formula": "NbOsTe4", "space_group": "Pmn2_1", "property": "Mössbauer parameters", "of": {"nucleus": "189Os"}, "method": {"name": "r²SCAN+rVV10", "program": "dft", "known_error": "These runs use's own PAW data, which differ from the ground state's."}, "notes": ["The parameters are for atoms at rest. Velocities are for the γ ray of 36.2 keV. The coupling is eQVzz, for the ground level's tabulated quadrupole moment Q of +860 mb (Stone, IAEA, INDC(NDS)-0833, 2021). A site's number counts its element's sites in the structure's order.", "The isomer shift is against a source of ¹⁸⁹Ir, from the density at the nucleus by a straight line that is fitted to the measured shifts of 5 sites. So few sites, none of them in an alloy, make the known error itself unsure, and three of them are complex ions, which we calculated in salts of our own choice. We haven't compared this nucleus's calculated couplings with measured ones.", "Spin–orbit coupling is left out, which can move the gradients at and beside Os and Te. In our tests it moved some heavy elements' by next to nothing, and Bi's in Bi₂Se₃ by over half."], "structure": {"cell": {"a": 3.772, "b": 12.467, "c": 13.303}, "sites": [["Os", "2a", 0, 0.0368, 0], ["Os", "2a", 0, 0.2687, 0.4857], ["Nb", "2a", 0, 0.5526, 0.0036], ["Nb", "2a", 0, 0.7823, 0.4864], ["Te", "2a", 0, 0.0715, 0.3942], ["Te", "2a", 0, 0.1689, 0.8421], ["Te", "2a", 0, 0.3424, 0.1032], ["Te", "2a", 0, 0.3975, 0.6476], ["Te", "2a", 0, 0.5725, 0.3911], ["Te", "2a", 0, 0.6906, 0.8482], ["Te", "2a", 0, 0.8398, 0.09], ["Te", "2a", 0, 0.9243, 0.6373]], "relaxed_in": "r²SCAN+rVV10", "starting_structure": "a calculated one from the Materials Project"}, "values": {"sites": {"Os1": {"isomer_shift_mm_per_s": 0.62, "quadrupole_coupling_mm_per_s": 7.29, "Vzz_1e21_V_per_m2": 10.2, "asymmetry": 0.12, "Vzz_axis": "along c"}, "Os2": {"isomer_shift_mm_per_s": 0.59, "quadrupole_coupling_mm_per_s": 7.72, "Vzz_1e21_V_per_m2": 10.8, "asymmetry": 0.11, "Vzz_axis": "along c"}}, "mean_isomer_shift_mm_per_s": 0.6}, "ground_state": {"method": "r²SCAN+rVV10", "program": "dft", "energy_above_hull_meV_per_atom": 20, "magnetic_order": "none"}, "notes_on_the_results": {"notes": ["By Löwdin's projections in the DFT code, Os1's d orbitals hold 7.16 electrons, and dxy + dx²−y² − (dxz + dyz)/2 − dz² is +0.08, with z along the axis of Vzz; Os2's d orbitals hold 7.16 electrons, and dxy + dx²−y² − (dxz + dyz)/2 − dz² is +0.09, with z along the axis of Vzz. These counts move charge from anions to cations, so they compare only between sites with like neighbours, and to about 0.03 electron. A positive imbalance makes Vzz more positive, but uneven p orbitals, which aren't counted, often outweigh it."]}, "run_times": {"this_property": ["r²SCAN+rVV10 single point with electric field gradients (24 atoms, 312 k-points): 6.4 min on 16 vCPUs (Intel Xeon).", "r²SCAN+rVV10 single point with electric field gradients on a coarser k-mesh as a check (24 atoms, 144 k-points): 1.7 min on 4 vCPUs (Intel Xeon).", "r²SCAN+rVV10 single point (24 atoms, 144 k-points): 63 s on 16 vCPUs (AMD EPYC).", "Together these used 2.1 vCPU-hours."]}}